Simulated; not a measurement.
{"material": "amorphous SiO₂/largely crystalline HfO₂ with an oxide layer of 75% Sr and 25% Li", "family": "dipole layers between amorphous silica and largely crystalline hafnia", "design": {"dopant": "Sr", "codopant": "Li", "share": 25}, "added_cations_1e14_per_cm2": {"Li": 1.81, "Sr": 5.44}, "method": "Learned potentials made this structure. NEP89 quenched the two films, and PET-MAD relaxed them, and then, with every mass set to 25 u, melted the middle of the stack at 5000 K, held it at 3200 K for 4.5 ps, cooled it to 1400 K in 9 ps and then to 100 K, and relaxed it. r²SCAN at 500 eV (PAW, Γ point, dipole correction) then relaxed it for up to 12 steps, towards 0.12 eV/Å. Atoms tagged 0 stayed where the potentials put them, and those tagged 2 moved as one body. The undoped stacks' and crystalline oxides' values were calculated beforehand in the DFT code, with the same PAW files. A threshold shift is the vacuum step of a blank, which is the same stack with a layer of HfO₂, less this stack's.", "check_against_measurements": "This method missed its check: for six elements, differences between mean shifts were 0.32 V off, where 0.25 was allowed and predicting no change gives 0.44. That supports a large change's direction, and not its size. The other quantities are unchecked. No measured shift was compared for Li. Measured with Sr alone, in other stacks: the most negative of five caps of unknown dose (Kirsch et al., Applied Physics Letters, 2008), whose shifts were 0.25 to 0.6 V in size (Sivasubramani et al., VLSI Symposium 2007).", "limits": "There is no silicon channel, gate metal or fixed charge, and the layer was put at the interface by hand. The potentials have no explicit long-range electrostatics. PET-MAD's energies favour large dipoles more than r²SCAN's do, so it probably exaggerates differences between layers. The slab's free faces can set its gap. The melt's height is fixed by an assumed volume for each oxide, which the added thickness mostly repeats.", "note": "This is one small glass. Its step scatters from glass to glass by 0.6 to 1.2 V, depending on the layer, so only the mean of many is a prediction. A state's shares are as the DFT code divides it among the atoms, and another division would give other shares.", "zero_of_the_shifts": "The blank only adds HfO₂ to HfO₂, which should shift nothing, yet its vacuum step lies 0.26 ± 0.05 V from that of the stack with no layer, for an unknown cause. So the zero of these shifts is unsure by about that much, and those from the blank were mostly more negative than the measured ones.", "threshold_shift_of_all_cells_V": {"mean": -1.219, "standard_error": 0.075, "cells": 128, "mean_from_the_stack_with_no_layer": -0.954}, "r2SCAN": {"vacuum_step_hafnia_less_silica_eV": 0.341, "slab_gap_eV": 3.573, "highest_filled_state_shares": {"Si": 0.0, "O": 0.95, "Hf": 0.05, "Li": 0.0, "Sr": 0.0}, "lowest_empty_state_shares": {"Si": 0.12, "O": 0.65, "Hf": 0.03, "Li": 0.02, "Sr": 0.19}, "threshold_shift_V": -2.743, "largest_force_left_eV_per_angstrom": 0.045, "dopants": {"Li": {"effective_coordination_number": 2.67, "oxygen_bond_angstrom": 1.935, "share_of_its_oxygens_on_Si": 0.67, "share_of_its_oxygens_on_Hf": 0.33}, "Sr": {"effective_coordination_number": 4.55, "oxygen_bond_angstrom": 2.513, "share_of_its_oxygens_on_Si": 0.71, "share_of_its_oxygens_on_Hf": 0.38}}, "Si_O_Si_bridges": 40, "oxygens_on_one_Si": 16, "O_O_bonds": 0}, "structure_from_the_learned_potentials": {"cell_angstrom": [10.5, 10.5, 29.0], "elements": "Si O O O O O Si Si Si O O Si O O O O Si O Si O O Si Si O O O Si O O Si O O Si Si O Si O Si O O Si Si Si O O O O O Si O O O O O O O O O Si O O O Si O Si O Si O O O Si O Hf Hf Hf O O O O O O O O O O O O Hf Hf Hf O O Hf Hf Hf O Hf Hf O Hf Hf O O O O O Hf O O O Hf Hf O Hf O O O Hf O Hf O O O O O O O O Hf O O O O O O Hf Hf Hf O Hf O O O O Li O Sr O Sr O Sr Sr Sr O Sr Li O O O", "tags": "111000101110100101011000000101000111100011001001010100101011011010010101222211222112211111121122212121211122111121112212211112222212212122211122111111111111111", "positions_angstrom": [[9.496, 6.006, 11.362], [9.177, 5.144, 9.989], [4.492, 10.031, 10.196], [1.648, 9.165, 5.804], [3.771, 7.743, 5.426], [7.476, 1.032, 6.066], [3.847, 3.889, 17.306], [8.667, 5.42, 8.48], [5.654, 6.81, 13.565], [1.548, 1.226, 12.519], [4.3, 2.502, 11.374], [5.131, 8.196, 6.213], [0.0, 9.556, 12.532], [7.151, 5.95, 8.36], [3.136, 3.356, 7.369], [8.527, 7.3, 11.362], [9.757, 3.975, 6.457], [2.673, 3.734, 13.696], [4.71, 3.02, 7.341], [6.484, 1.189, 10.467], [1.838, 4.404, 9.459], [0.182, 9.459, 6.42], [2.316, 7.725, 6.122], [6.136, 0.165, 8.089], [9.752, 8.157, 6.082], [8.655, 4.036, 7.646], [6.038, 0.501, 6.529], [1.885, 9.749, 10.618], [9.465, 2.635, 5.652], [8.344, 5.123, 14.037], [4.958, 1.707, 6.403], [1.26, 6.576, 5.703], [10.224, 6.617, 6.267], [3.369, 9.099, 10.922], [7.429, 9.793, 18.07], [5.592, 2.638, 10.439], [5.203, 3.213, 14.403], [5.891, 5.716, 7.371], [1.317, 1.88, 8.67], [0.708, 3.971, 7.174], [6.006, 10.338, 9.678], [4.013, 4.322, 14.369], [0.189, 0.71, 8.829], [9.818, 6.382, 7.839], [0.554, 6.336, 11.388], [0.458, 9.828, 7.995], [9.933, 0.17, 5.704], [6.619, 3.756, 10.864], [9.016, 1.282, 6.42], [3.83, 4.77, 15.905], [6.062, 6.858, 6.197], [10.312, 0.651, 10.411], [9.345, 1.273, 8.041], [4.539, 5.926, 8.262], [3.476, 7.623, 10.104], [2.402, 7.455, 7.732], [9.302, 9.679, 14.938], [9.585, 5.311, 5.529], [0.88, 0.12, 11.604], [9.086, 4.942, 12.55], [4.741, 8.423, 7.783], [6.012, 7.573, 12.158], [9.167, 10.16, 13.417], [5.104, 2.772, 8.885], [7.33, 8.372, 11.614], [5.697, 9.625, 5.706], [1.774, 3.389, 8.24], [6.964, 5.932, 13.891], [5.662, 4.224, 6.771], [4.412, 5.693, 13.436], [3.788, 7.325, 8.539], [6.95, 9.109, 10.202], [4.415, 4.561, 23.134], [7.915, 9.813, 23.153], [6.164, 1.896, 22.038], [7.915, 0.781, 21.76], [0.238, 6.68, 17.521], [4.881, 2.571, 17.282], [6.166, 8.519, 23.522], [4.416, 3.308, 21.55], [7.918, 8.563, 21.567], [6.063, 7.638, 19.757], [2.472, 2.997, 17.34], [6.162, 5.708, 23.567], [6.161, 0.462, 23.574], [6.485, 1.868, 19.877], [7.94, 7.019, 17.84], [3.89, 8.622, 15.935], [4.105, 8.636, 19.406], [3.034, 1.009, 17.863], [4.676, 10.492, 18.664], [4.415, 0.78, 21.752], [0.916, 6.344, 19.368], [0.546, 3.109, 18.402], [4.414, 9.815, 23.15], [0.914, 0.782, 21.753], [0.914, 4.562, 23.14], [7.842, 3.401, 19.496], [4.417, 8.56, 21.566], [6.7, 2.983, 15.843], [7.913, 4.561, 23.138], [6.692, 4.925, 19.57], [2.664, 0.465, 23.57], [7.841, 9.468, 12.689], [9.863, 9.423, 19.032], [1.57, 4.574, 19.188], [2.666, 7.151, 22.047], [9.661, 3.269, 23.513], [8.149, 3.587, 14.526], [6.58, 0.989, 15.961], [6.013, 6.069, 18.183], [0.726, 0.197, 19.638], [9.668, 8.521, 23.523], [8.146, 8.36, 19.324], [9.878, 1.882, 19.816], [2.314, 9.603, 18.689], [7.915, 6.036, 21.754], [9.664, 1.899, 22.042], [4.31, 4.999, 18.332], [9.666, 7.152, 22.048], [2.666, 5.71, 23.568], [2.657, 7.264, 19.906], [0.888, 1.009, 17.714], [9.457, 4.48, 18.858], [2.371, 1.577, 19.777], [2.666, 3.269, 23.505], [0.91, 3.309, 21.556], [9.666, 0.464, 23.574], [2.665, 1.898, 22.036], [7.914, 3.309, 21.553], [3.415, 0.058, 16.034], [9.664, 5.709, 23.568], [0.916, 6.034, 21.754], [6.987, 4.908, 16.729], [0.915, 8.56, 21.566], [9.206, 5.471, 17.012], [0.914, 9.816, 23.149], [6.165, 7.152, 22.046], [6.163, 3.267, 23.507], [6.398, 0.944, 18.081], [2.182, 7.981, 15.465], [4.543, 7.76, 17.628], [4.416, 6.034, 21.749], [2.665, 8.522, 23.52], [7.705, 9.965, 15.978], [3.414, 8.96, 12.504], [0.346, 9.059, 16.738], [9.2, 1.242, 13.183], [1.425, 7.655, 13.281], [7.692, 2.528, 17.656], [0.341, 2.69, 14.493], [3.143, 4.563, 11.377], [8.567, 2.568, 11.259], [9.622, 7.048, 20.022], [3.868, 1.203, 13.321], [0.926, 6.025, 9.45], [10.346, 3.756, 16.621], [9.366, 5.912, 14.994], [5.277, 7.892, 14.69]]}, "structure_after_r2SCAN": {"cell_angstrom": [10.5, 10.5, 29.0], "elements": "Si O O O O O Si Si Si O O Si O O O O Si O Si O O Si Si O O O Si O O Si O O Si Si O Si O Si O O Si Si Si O O O O O Si O O O O O O O O O Si O O O Si O Si O Si O O O Si O Hf Hf Hf O O O O O O O O O O O O Hf Hf Hf O O Hf Hf Hf O Hf Hf O Hf Hf O O O O O Hf O O O Hf Hf O Hf O O O Hf O Hf O O O O O O O O Hf O O O O O O Hf Hf Hf O Hf O O O O Li O Sr O Sr O Sr Sr Sr O Sr Li O O O", "tags": "111000101110100101011000000101000111100011001001010100101011011010010101222211222112211111121122212121211122111121112212211112222212212122211122111111111111111", "positions_angstrom": [[9.657, 6.074, 11.238], [9.241, 5.135, 9.951], [4.632, 9.964, 10.262], [1.648, 9.165, 5.804], [3.771, 7.743, 5.426], [7.476, 1.032, 6.066], [4.1, 4.078, 17.119], [8.667, 5.42, 8.48], [5.847, 6.887, 13.4], [1.647, 1.267, 12.478], [4.393, 2.529, 11.354], [5.131, 8.196, 6.213], [0.157, 9.557, 12.502], [7.151, 5.95, 8.36], [3.136, 3.356, 7.369], [8.695, 7.365, 11.206], [9.757, 3.975, 6.457], [2.863, 3.842, 13.57], [4.71, 3.02, 7.341], [6.563, 1.22, 10.441], [1.858, 4.411, 9.446], [0.182, 9.459, 6.42], [2.316, 7.725, 6.122], [6.136, 0.165, 8.089], [9.752, 8.157, 6.082], [8.655, 4.036, 7.646], [6.038, 0.501, 6.529], [2.019, 9.822, 10.568], [9.465, 2.635, 5.652], [8.565, 5.252, 13.92], [4.958, 1.707, 6.403], [1.26, 6.576, 5.703], [10.224, 6.617, 6.267], [3.439, 9.081, 10.943], [7.675, 9.952, 17.889], [5.671, 2.653, 10.412], [5.412, 3.332, 14.237], [5.891, 5.716, 7.371], [1.317, 1.88, 8.67], [0.708, 3.971, 7.174], [6.098, 10.352, 9.68], [4.223, 4.435, 14.205], [0.189, 0.71, 8.829], [9.818, 6.382, 7.839], [0.705, 6.423, 11.225], [0.458, 9.828, 7.995], [9.933, 0.17, 5.704], [6.689, 3.798, 10.782], [9.016, 1.282, 6.42], [4.06, 4.956, 15.717], [6.062, 6.858, 6.197], [10.368, 0.638, 10.416], [9.345, 1.273, 8.041], [4.539, 5.926, 8.262], [3.504, 7.611, 10.099], [2.402, 7.455, 7.732], [9.458, 9.651, 14.871], [9.585, 5.311, 5.529], [0.998, 0.14, 11.573], [9.294, 5.036, 12.443], [4.741, 8.423, 7.783], [6.167, 7.639, 11.981], [9.318, 10.161, 13.365], [5.104, 2.772, 8.885], [7.507, 8.427, 11.493], [5.697, 9.625, 5.706], [1.774, 3.389, 8.24], [7.183, 6.045, 13.729], [5.662, 4.224, 6.771], [4.622, 5.773, 13.243], [3.788, 7.325, 8.539], [7.147, 9.18, 10.091], [4.685, 4.784, 22.92], [8.185, 10.036, 22.938], [6.434, 2.12, 21.823], [8.185, 1.004, 21.546], [0.51, 6.865, 17.341], [5.153, 2.777, 17.071], [6.436, 8.742, 23.307], [4.686, 3.531, 21.335], [8.188, 8.786, 21.353], [6.332, 7.825, 19.553], [2.74, 3.163, 17.122], [6.432, 5.931, 23.353], [6.431, 0.685, 23.359], [6.754, 2.062, 19.673], [8.211, 7.2, 17.644], [4.113, 8.759, 15.737], [4.379, 8.824, 19.206], [3.291, 1.189, 17.665], [4.93, 10.681, 18.459], [4.685, 1.004, 21.538], [1.199, 6.515, 19.189], [0.84, 3.289, 18.244], [4.684, 10.038, 22.935], [1.184, 1.005, 21.539], [1.184, 4.785, 22.925], [8.12, 3.58, 19.29], [4.687, 8.784, 21.352], [6.925, 3.121, 15.691], [8.183, 4.784, 22.924], [6.987, 5.113, 19.351], [2.934, 0.688, 23.356], [8.007, 9.481, 12.606], [10.098, 9.654, 18.864], [1.889, 4.77, 18.954], [2.936, 7.374, 21.832], [9.931, 3.492, 23.298], [8.388, 3.699, 14.354], [6.827, 1.131, 15.789], [6.292, 6.252, 17.979], [0.986, 0.384, 19.464], [9.938, 8.744, 23.309], [8.406, 8.534, 19.148], [10.144, 2.083, 19.613], [2.573, 9.815, 18.514], [8.185, 6.259, 21.54], [9.934, 2.122, 21.827], [4.588, 5.184, 18.133], [9.936, 7.375, 21.833], [2.936, 5.933, 23.353], [2.922, 7.472, 19.684], [1.142, 1.194, 17.495], [9.749, 4.675, 18.692], [2.606, 1.811, 19.54], [2.936, 3.492, 23.291], [1.18, 3.532, 21.341], [9.936, 0.687, 23.36], [2.935, 2.121, 21.822], [8.184, 3.532, 21.338], [3.65, 0.213, 15.816], [9.934, 5.932, 23.353], [1.186, 6.257, 21.539], [7.268, 5.075, 16.525], [1.185, 8.783, 21.351], [9.484, 5.657, 16.866], [1.185, 10.039, 22.934], [6.435, 7.375, 21.832], [6.433, 3.49, 23.292], [6.666, 1.104, 17.905], [2.392, 8.111, 15.386], [4.814, 7.953, 17.424], [4.686, 6.257, 21.534], [2.935, 8.745, 23.305], [7.9, 10.043, 15.903], [3.421, 8.886, 12.512], [0.598, 9.248, 16.63], [9.334, 1.246, 13.167], [1.412, 7.556, 13.356], [7.966, 2.687, 17.455], [0.496, 2.727, 14.445], [3.334, 4.65, 11.244], [8.638, 2.655, 11.354], [9.896, 7.257, 19.806], [3.947, 1.322, 13.348], [1.036, 6.078, 9.342], [10.615, 3.942, 16.46], [9.618, 6.072, 14.814], [5.487, 7.967, 14.525]]}, "run_times": ["melt and quench of 2 cells with the learned potential PET-MAD, 64 runs (159 atoms): 2,457 to 6,247 s each on 4 vCPUs (AMD EPYC, Intel Xeon).", "r²SCAN relaxation, 128 runs (159 atoms): 148 to 805 s each on 16 vCPUs (AMD EPYC, Intel Xeon).", "HSE06 single point, 4 runs (159 atoms): 485 to 818 s each on 16 vCPUs (AMD EPYC, Intel Xeon)."]}